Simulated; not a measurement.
{"formula": "PbTi3O7", "space_group": "P2_1/m", "property": "Bader charges", "method": {"name": "r²SCAN, with Bader's analysis of the density", "program": "our DFT code", "known_error": "In our tests on over 100 crystals, our DFT code's and VASP's mean charges of an element differed by 0.01 e in the median, and by about 0.3 e at most, in perchlorates, where our DFT code's match a calculation with all the electrons."}, "notes": ["Sites are numbered by element in the order of the structure's list, and are given only where an element's atoms differ by 0.05 e or more.", "A Bader charge is not an oxidation state: in a salt it's usually smaller, and in an alloy it also counts how the atoms share the space.", "Our own script averages the atoms' charges, and gives any maximum of the density on a bond between two like atoms of a non-metal or metalloid to those atoms.", "The values leave out spin–orbit coupling.", "The remaining notes are on the crystal's structure and ground state.", "The gap in r²SCAN is typically 20 to 30% too narrow, by our tests."], "structure": {"cell": {"a": 6.607, "b": 3.805, "c": 10.757, "beta": 98.2}, "sites": [["Pb", "2e", 0.0042, 0.25, 0.1503], ["Ti", "2e", 0.2538, 0.25, 0.6553], ["Ti", "2e", 0.5517, 0.25, 0.8986], ["Ti", "2e", 0.6942, 0.25, 0.5653], ["O", "2e", 0.2504, 0.25, 0.8237], ["O", "2e", 0.3556, 0.25, 0.4787], ["O", "2e", 0.4741, 0.25, 0.0732], ["O", "2e", 0.566, 0.25, 0.7143], ["O", "2e", 0.7443, 0.25, 0.383], ["O", "2e", 0.8324, 0.25, 0.9443], ["O", "2e", 0.9553, 0.25, 0.629]], "relaxed_in": "r²SCAN", "starting_structure": "a calculated one from the Materials Project"}, "values": {"mean_charges_e": {"Pb": 1.46, "Ti": 2.34, "O": -1.21}, "charges_of_unlike_sites_e": {"O1": -1.18, "O2": -1.28, "O3": -1.22, "O4": -1.23, "O5": -1.21, "O6": -1.21, "O7": -1.14}, "mean_basin_volumes_Å3": {"Pb": 20.7, "Ti": 7.0, "O": 13.2}}, "ground_state": {"method": "r²SCAN", "program": "our DFT code", "energy_above_hull_meV_per_atom": 0, "magnetic_order": "none"}, "run_times": {"this_property": ["Our DFT code, r²SCAN single point with Bader charges (22 atoms, 150 k-points): 14 s on 16 vCPUs (AMD EPYC)."]}}